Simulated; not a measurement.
{"formula": "MnPt6Ag", "space_group": "P4/mmm", "property": "altermagnetism and spin splitting", "method": {"name": "r²SCAN", "program": "dft", "known_error": "Its classing of a given order agreed with a second analysis for all 137 antiferromagnets in our tests, so it is as sure as the calculated order and structure."}, "notes": ["In the calculated order, spins are parallel out to 7.87 Å, and opposed in all of the Mn–Mn pairs at 7.89 Å and in half at 8.81 Å. The real crystal's pattern can be another.", "The values leave out spin–orbit coupling.", "The remaining notes are on the crystal's structure and ground state.", "r²SCAN can give a metal moments that are too large, or that the real one lacks, and can choose the wrong order."], "structure": {"cell": {"a": 3.937, "c": 7.891}, "sites": [["Mn", "1a", 0, 0, 0], ["Pt", "1c", 0.5, 0.5, 0], ["Pt", "1d", 0.5, 0.5, 0.5], ["Pt", "4i", 0, 0.5, 0.2431], ["Ag", "1b", 0, 0, 0.5]], "relaxed_in": "r²SCAN", "starting_structure": "a calculated one from the Alexandria database"}, "values": {"is_altermagnet": false, "largest_spin_moment_within_a_sphere_μB": 4.06}, "ground_state": {"method": "r²SCAN", "program": "dft", "energy_above_hull_meV_per_atom": 27, "magnetic_order": "antiferromagnetic"}, "notes_on_the_results": {"notes": ["It isn't an altermagnet, since a translation takes one spin's atoms to the other's, which makes the two spins' bands the same at every k-point. None of the orders that were searched is one."]}}